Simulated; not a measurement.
{"material": "amorphous Si₅₆Al₁₇Ge₁₆Zr₁₁ oxide", "nominal_atomic_percent": {"Al": 5.83, "Ge": 5.49, "O": 65.69, "Si": 19.21, "Zr": 3.77}, "how_its_cells_were_made": "The learned potential PET-MAD-S 1.6 cooled 6 melts of about 100 atoms (starting temperature 3600 to 4300 K) at 79 to 94 K/ps, with its pressure corrected to DFT's, to 45% of their starting temperature, and then to 300 K in a few ps. VASP, in r²SCAN+rVV10 without spin, then relaxed each glass's atoms and volume at 0 K. Springs kept the hot anions from pairing. So fast a quench leaves more disorder than a real glass has, and the composition may really crystallise or unmix.", "cell": "Number 3 of 6. One cell's values scatter about the glass's.", "atoms_in_the_cell": {"Al": 6, "Ge": 5, "O": 65, "Si": 19, "Zr": 4}, "structure": {"method": "A learned potential's quench, last relaxed in r²SCAN+rVV10 by our DFT code.", "cubic_cell_side_angstrom": 11.026, "positions_angstrom": {"Al": [[7.63, 10.68, 4.32], [2.89, 1.46, 6.93], [11.0, 5.58, 8.51], [1.68, 0.37, 2.77], [6.0, 8.32, 1.76], [9.94, 3.87, 6.2]], "Ge": [[1.18, 7.85, 7.02], [10.78, 9.0, 1.86], [8.03, 10.7, 1.22], [7.98, 6.93, 8.11], [10.38, 1.3, 4.82]], "O": [[2.54, 7.64, 10.42], [3.91, 10.45, 9.2], [6.34, 2.66, 5.92], [2.84, 1.43, 10.39], [8.69, 3.03, 1.46], [8.05, 0.63, 10.76], [8.31, 6.5, 4.18], [0.33, 2.12, 10.06], [1.27, 5.88, 7.25], [10.58, 3.92, 7.9], [5.89, 0.17, 4.38], [5.0, 8.15, 9.48], [10.12, 0.14, 8.36], [9.39, 8.34, 5.61], [2.31, 2.78, 6.02], [7.93, 9.14, 3.57], [9.5, 6.18, 7.9], [4.1, 5.64, 2.94], [0.91, 5.83, 1.79], [1.03, 9.83, 9.73], [8.01, 0.76, 2.7], [7.49, 1.61, 8.37], [2.17, 3.6, 0.45], [5.16, 9.2, 7.05], [7.01, 6.16, 9.32], [9.61, 10.02, 1.09], [4.38, 3.28, 4.4], [2.55, 5.15, 5.02], [1.21, 9.73, 2.29], [10.1, 2.1, 6.37], [7.1, 6.7, 6.6], [2.09, 3.35, 3.29], [7.44, 10.67, 6.21], [8.87, 3.55, 9.99], [1.68, 0.63, 7.8], [9.42, 5.49, 0.8], [4.74, 6.06, 10.84], [6.92, 7.28, 0.71], [5.83, 7.59, 3.33], [3.87, 9.38, 4.77], [8.3, 8.64, 8.25], [6.94, 4.66, 0.41], [2.84, 8.34, 7.13], [6.53, 9.95, 1.34], [4.37, 8.37, 1.09], [5.51, 1.32, 10.31], [4.05, 0.64, 5.88], [4.43, 6.99, 5.44], [0.89, 0.85, 4.28], [10.99, 4.76, 5.17], [0.97, 7.32, 5.33], [6.89, 3.05, 3.38], [1.19, 1.32, 1.42], [6.4, 10.48, 8.81], [3.38, 0.41, 3.21], [9.38, 10.91, 4.87], [0.35, 9.48, 7.1], [6.12, 5.19, 4.69], [0.07, 7.81, 0.34], [9.51, 2.54, 3.88], [0.41, 5.46, 10.19], [8.32, 4.41, 5.86], [0.53, 7.55, 8.73], [4.27, 1.71, 8.08], [10.13, 7.85, 2.97]], "Si": [[4.98, 6.44, 4.0], [6.9, 0.8, 9.64], [4.13, 7.59, 10.76], [8.94, 7.99, 4.09], [5.09, 9.49, 8.66], [4.07, 8.44, 6.06], [1.57, 2.12, 0.1], [1.11, 8.25, 10.07], [2.81, 3.56, 4.73], [4.27, 10.92, 4.41], [8.49, 4.2, 0.37], [7.61, 5.74, 5.41], [1.15, 5.71, 5.6], [5.94, 3.48, 4.6], [8.28, 2.4, 2.86], [4.09, 1.01, 9.56], [6.41, 6.08, 10.83], [0.63, 10.6, 8.32], [10.93, 6.01, 0.55]], "Zr": [[9.15, 9.79, 6.9], [9.85, 2.29, 8.82], [6.03, 0.94, 6.74], [2.52, 4.73, 1.98]]}}, "density": {"method": "The volume that VASP's r²SCAN+rVV10 gave after the learned potential's quench.", "known_error": "It was 4% from the measured density (root mean square) in 45 oxide glasses and dense films.", "g_per_cm3": 3.05}, "thermal_conductivity": {"method": "Calculated by the harmonic theory of Allen and Feldman, in r²SCAN+rVV10 without spin, by our plane-wave PAW DFT code. That relaxed the cell's atoms again at its volume, to 0.003 eV/Å, and found its force constants by perturbation theory, at 500 eV and Γ. They were interpolated to 4×4×4 wavevectors, with the long-ranged forces of the Born charges. A mode's diffusivity sums its couplings to the others by the heat flux, and we gave that sum's delta function a Gaussian's standard deviation of 1.4 meV, which is four spacings of the lower half of the modes. The modes have Bose–Einstein statistics, and the structure is frozen at every temperature. Anharmonicity, the long free paths of sound waves, any electrons' heat and a film's interfaces are left out.", "known_error": "It usually reads low, and it failed its check on films. For about 55 bulk oxide glasses at room temperature, it gave a median 0.8 of the measured value, and 0.65 to 1.1 for eight in ten. About a quarter of those were measured as diffusivities, which we multiplied by our own heat capacities. For 19 oxide and nitride films the median was 0.8 too, but that range was 0.5 to 1.6, and it predicted the changes between one laboratory's films no better than assuming none. In–Zn and In–Ga–Zn oxides read 0.45 to 0.75, and no oxide of Hf or Zr could be checked. Other temperatures are nearly unchecked, and the cold values can be much lower still, as Si₃N₄'s was at 100 K.", "at_300_k_w_per_m_k": 0.8, "along_x_y_and_z_at_300_k_w_per_m_k": [0.834, 0.811, 0.754], "by_temperature_w_per_m_k": {"100 K": 0.419, "150 K": 0.568, "200 K": 0.67, "250 K": 0.744, "300 K": 0.8, "400 K": 0.876, "500 K": 0.925, "600 K": 0.956}}, "dielectric_response": {"method": "Perturbation theory in r²SCAN+rVV10 by our DFT code, on a shifted 2×2×2 mesh, with the ions' part from the harmonic modes at Γ. One soft mode can dominate that part in a cell.", "known_error": "These weren't themselves checked against measurements. In 356 oxide cells both constants were a median 2% above those of a method in VASP, whose static constant erred by about 25% against measured oxides. That one was 1.6 to 1.8 times too high for five of nine films with much La or Zr, and only 0.4 to 0.6 of the four highest measured constants, those of Nb₂O₅, SrTa₂O₆, LaLuO₃ and a bismuth borate.", "electronic_dielectric_constant": 2.63, "static_dielectric_constant": 7.13, "mean_born_charges_e": {"Al": 2.8, "Ge": 3.3, "O": -1.76, "Si": 3.31, "Zr": 4.46}}, "run_times": ["r²SCAN+rVV10 relaxation, perturbation theory with a field and Allen–Feldman sums in our DFT code (99 atoms): 432 s on 16 vCPUs (AMD EPYC)."]}